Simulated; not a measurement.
{"title": "Co dissolved in Au", "series": ["Co in elemental metals, on the host's site", "Guests in Au, on the host's site"], "method": "Plane-wave PAW DFT in our DFT code, in a neutral periodic cell of the ideal crystal, of fixed size, at 0 K, with no zero-point energy or spin–orbit coupling. The learned potential PET-MAD-S 1.6 proposed starting structures, and gives none of the values. r²SCAN relaxed them with quicker settings: a 2×2×2 k-mesh, a smearing of 0.2 eV, coarser grids, larger cores for a host's late metals, and plane waves that fade out around 390 eV. r²SCAN's energies are single points at those structures, on a 6×6×6 mesh (interpolated from a coarser one) with that cutoff at 510 eV and a search for lower electronic and magnetic states, and are extrapolated from a smearing of 0.1 eV to none. PBEsol, RPBE and optB86b-vdW gave single points on the coarse mesh, with spin only where r²SCAN has moments and with those structures stretched to each one's own lattice, and take r²SCAN's correction for the mesh.", "definitions": "A solution energy is that of putting one guest atom in the crystal, and is positive where that costs energy. The guest comes from hexagonal close-packed Co, whose atoms' moments, in μB, are 1.8 in r²SCAN, 1.6 in PBEsol, 1.6 in RPBE and 1.6 in optB86b-vdW. A removed host atom joins the host. A relaxation volume is by how much the defect would swell a free crystal, from the cell's pressure. The strain energy is roughly what that swelling would take off the solution energy, and hasn't been taken off. A route's highest saddle includes the making of any vacancy, and so is its activation energy in equilibrium, along its easiest direction. Routes and sites that aren't listed aren't compared, and may be lower.", "known_errors": "These solution energies haven't been checked against measurements. In metals, solutes' activation energies by vacancies were on average 6% off the measured ones, and their differences 74%. That misses our mark for the differences. In tests, a final mesh 1.6 times as dense moved 9 solution energies by 0.03 eV on average (0.9% of their size, and 0.06 eV at most). Cells of twice the size moved 15 solution energies by 0.05 eV on average (1.4% of their size, and 0.19 eV at most). VASP in our DFT code's place moved 9 solution energies by 0.01 eV on average (0.3% of their size, and 0.03 eV at most).", "host": {"name": "Au", "structure": "face-centred cubic", "space_group": "Fm-3m (225)", "r²SCAN lattice constants, Å": [4.125, 4.125, 4.125], "r²SCAN bulk modulus, GPa": 154, "supercell": "108 sites, at least 12.37 Å from their images"}, "sites": {"on the Au site": {"solution energy, eV": {"r²SCAN": 0.42, "PBEsol": 0.88, "RPBE": 0.74, "optB86b-vdW": 0.89}, "agreement": "r²SCAN, PBEsol, RPBE and optB86b-vdW put it from 0.42 to 0.89 eV, a spread of 112% of r²SCAN's value.", "in r²SCAN": {"guest's nearest atoms' distances, Å": {"Au": [2.86, 2.86, 2.86, 2.86, 2.86, 2.86, 2.86, 2.86, 2.86, 2.86, 2.86, 2.87]}, "guest's Bader charge, e": 0.66, "guest's Bader volume, Å³": 11.6, "guest's moment, μB": 2.06, "relaxation volume, Å³": -4.3, "those distances in the perfect crystal, Å": {"Au": [2.92, 2.92, 2.92, 2.92, 2.92, 2.92, 2.92, 2.92, 2.92, 2.92, 2.92, 2.92]}, "guest's distance from the site, Å": 0.0, "largest move of a host atom, Å": 0.05, "strain energy of the fixed cell, eV": 0.0, "atoms around the guest (x y z from it, Å)": "Au -2.02 -2.02 0.00; Au -2.02 0.00 -2.02; Au -2.02 0.00 2.03; Au 0.00 -2.02 -2.02; Au -2.02 2.03 0.00; Au 0.00 -2.02 2.02; Au 0.00 2.03 -2.02; Au 2.03 -2.02 0.00; Au 0.00 2.03 2.02; Au 2.03 0.00 -2.02; Au 2.03 0.00 2.02; Au 2.03 2.03 0.00"}}}, "compared": {"each route's highest saddle over the guest on its lowest site, eV": {"by vacancies": {"r²SCAN": 1.02, "PBEsol": 1.55, "RPBE": 0.92, "optB86b-vdW": 1.37}}}, "run_times": ["r²SCAN relaxation of the perfect supercell, in our DFT code (108 atoms): 112 s on 16 vCPUs (AMD EPYC).", "r²SCAN single points at the full cutoff, on the fine mesh with a search for lower electronic states, and on the coarse mesh, in our DFT code, 2 runs (108 atoms): 41 to 82 s each on one H100.", "single points in PBEsol, RPBE, optB86b-vdW, in our DFT code, 2 runs (108 atoms): 18 to 49 s each on one H100.", "relaxations of a reference crystal or molecule in each functional, in our DFT code, 4 runs (1 to 2 atoms): 12 to 29 s each on 8 vCPUs (AMD EPYC, Intel Xeon).", "a search for single sites' forms with the learned potential PET-MAD-S 1.6, which only proposes structures (108 atoms): 203 s on 4 vCPUs (AMD EPYC).", "r²SCAN relaxations of one site, in our DFT code (108 atoms): 2,796 s on 8 vCPUs (AMD EPYC 9755)."]}